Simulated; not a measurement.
{"film": "amorphous InGaZnO₄ (cooled at 270 K/ps)", "defect": "one N in place of an O", "series": "N atoms in place of O in amorphous InGaZnO₄ (cooled at 270 K/ps), from site to site", "method": "Plane-wave PAW DFT in our DFT code, at the one k-point (¼, ¼, ¼) and at the film's own fixed lattice. r²SCAN found the structures, with the middle of a smooth cutoff at 330 eV in the searches and then at 540 eV. HSE06, DD-PBE0 and HISS are single points at those structures, at 510 eV. DD-PBE0 has 1/ε∞ = 0.279 of exact exchange, by the film's calculated ε∞, and HISS is a double range-separated hybrid. An even number of electrons was relaxed without spin, and then tested for a lower magnetic state in r²SCAN, but not in the hybrids. \"HSE06, relaxed\" is no single point, but has each structure converged again in HSE06. At each charge DFT relaxed starting structures about the site. Where a first round of those gave a form of the wanted sort, with an even number of electrons, a learned potential proposed more. The lowest form of that sort was taken, which needn't be the lowest in the cell. Where hops were searched, it then settled, step by step, into any lower minimum that it reaches with its charge kept, either over less than 0.2 eV or, if that minimum is no hop away, by a way no higher than its lowest hop. The film wasn't annealed about it. At −1 it's the ion N³⁻ at the chosen O's site, or within 2.5 Å of it. At 0 that N has one hole, and at +1 it's bonded to a neighbouring O, wherever the two then lie. A lone N with two holes, or one that is bonded to several O, wasn't searched. A single hole counts as trapped if two atoms have at least 0.45 of its spin in r²SCAN, by Hirshfeld's moments. r²SCAN tends to spread a hole, and to distort the film too little about it. It may find none where a hybrid would, and the hybrids' single points may bind one too weakly. That, or a missed form, would make the correlation energy U too low. A formation energy has the Fermi level at the same method's conduction edge, counts N from ½N₂ and O from ½O₂ at rest, and has Kumagai and Oba's correction for a charge's images. A level (q/q′) is the Fermi level at which those charges' lowest forms tie. Unless they say otherwise, levels are counted from the same method's conduction edge in the perfect cell, with its atoms at rest, so a positive one is in the band. The valence edge is that cell's highest filled level, and a level under it means that the holes would rather be in the band. Two charges' forms may lie at different places, and what is calculated from both then includes the energy of that move. The edges are from a 2×2×2 mesh through Γ. Electrons that spread over more than a quarter of the atoms are the band's, and give no value. Atoms' charges and spins, lengths and harmonic wavenumbers are r²SCAN's, the last with all but the defect's own atoms held. A free energy adds the ideal gases, those atoms' modes and an O₂'s spin states, less the chosen O's three modes for each O of the film that those atoms include or replace, and no other change in the film's vibrations or edges. To see whether the glass itself had relaxed, each of r²SCAN's forms was undone and relaxed, which can miss a gain. A form one hop away wasn't, and may include one. It's the end of a hop that was recorded, and others may end lower. In, Ga and Zn count as bonded to O, F or N within 2.65, 2.35 and 2.5 Å, and to Cl within 0.35 more. Two anions are bonded within 2.1 Å, or 2.3 with Cl. A metal's count of O leaves out an added O₂. Its bond to O is broken or made if it passes that length by 0.15 Å on both sides. Coordinates are in Å from the middle of the defect's anions, or from the O that has most of a lone hole, as are a form's distances to the chosen site and to other forms. The film's change leaves out any atom that is added or taken out, with its bonds.", "film's_making": "The film is modelled by 8 cubic, periodic and stoichiometric cells of 168 atoms, with no surface and no hydrogen of their own. A learned potential cooled each from a melt, at 270 K/ps from 1,900 to 700 K, at no pressure. r²SCAN relaxed the cells to zero pressure, though a cube keeps a shear stress of about 1 GPa, and aged them: it put a vacancy (neutral, and +2) or a proton at each O, or a hydride beside each metal atom, relaxed, undid that and relaxed again, and kept any form that was over 0.04 eV lower with no O–O or metal–metal bond. A wider search can still find lower ones. A sputtered or ALD film isn't made so, and its structure may differ.", "known_errors": "At 30 sites of ten such defects in three compositions, r²SCAN's search was repeated with up to twice the starts and other random shakes. Of their 55 forms, 51 kept their energy within 0.05 eV. The other four differed by 0.3 to 0.5 eV (20 to 35% of r²SCAN's mean gap), two each way, so a search can miss a lower form. In cells four times as large, relaxed again in r²SCAN at the lower cutoff and with no new search, 55 formation energies moved by 0.13 eV, and 39 levels by 0.12 (root mean squares; both about 9% of that gap). Those of charged added O, of two holes and of two trapped electrons moved by up to 0.5. At the same structures, 16 r²SCAN levels differed in VASP by 0.04 eV, and 47 formation energies by 0.08 (root mean squares; 3 and 6% of that gap). From each method's conduction edge, 27 two-electron levels of added O, and of N, F or Cl in an O's place, lay on average 0.60 eV higher in r²SCAN than in the RPA with G₀W₀'s edge, and 0.42 higher in HSE06 (20 and 14% of G₀W₀'s gap). DD-PBE0's and HISS's differed from the RPA's by 2 and 4% of it (root mean squares).", "lab_check": "No energy or level of this defect in an amorphous film was compared with a measurement, so those and their trends with composition are unchecked. In crystals, the enthalpies of making Zn₃N₂, GaN and InN from their metals' oxides and N₂, with O₂ given off, were compared with measured ones, at 298 K and with r²SCAN's harmonic modes. HSE06's were 8% too low (0.39 eV for each N; a root mean square), which misses our bar of 0.2 eV, DD-PBE0's 8%, r²SCAN's 6% and HISS's 3%. HSE06's changes between metals were off by 22% of the measured changes, within our bar of 50%. In crystalline ZnO, the (0/−1) level's depth under the conduction edge was compared with a measured optical threshold. HSE06's was 45% too shallow (0.95 eV), which misses our bar of 0.3 eV, r²SCAN's 72%, DD-PBE0's 30% and HISS's 27%, though a threshold can overstate a level's depth. There HSE06 puts most of the neutral form's hole on N, as is observed. The level's change between oxides is unchecked. HSE06's gap of amorphous InGaZnO₄ is 21% under measured ones, and DD-PBE0's and HISS's are 8 to 9% over.", "cell": {"atoms": "In24 Ga24 Zn24 O96", "side_Å": 13.06, "film's_density_g/cm³": 5.75}, "site": "cell 1, site 146 (InGaZn2), an O that was chosen at random, apart from its cell's others", "that_O_in_the_perfect_film": {"its_metals_(and_how_many_O_each_has)": "Ga at 1.90 Å (5 O), Zn at 1.98 Å (4 O), Zn at 2.05 Å (4 O), In at 2.19 Å (5 O)", "Bader_charge_e": -1.28, "electron's_potential_energy_over_the_mean_at_O_eV": -0.05, "atoms_within_3.5_Å_of_it_xyz": "O 0.00 0.00 0.00; Ga 1.69 -0.56 -0.66; Zn -1.21 -1.56 0.06; Zn -0.19 2.05 -0.03; In -0.02 -0.08 2.19; O 2.49 0.23 0.93; O -0.40 -2.12 1.80; O 0.84 -1.59 -2.19; O -0.14 2.06 2.09; O -1.95 2.27 -0.75; O -2.87 -0.88 0.95; O 1.58 2.84 -0.35; O 2.27 -2.36 -0.19; O 2.76 0.30 -1.99"}, "cell's_gap_eV": {"r²SCAN": 1.52, "HSE06": 2.63, "DD-PBE0": 3.61, "HISS": 3.57, "HSE06, relaxed": 2.67}, "calculated_static_permittivity_in_the_correction": 12.3, "charges": [{"charge": "+1", "starting_structures": "33", "it_is": "N bonded to an O", "bonds": ["O–N at 1.544 Å"], "its_anions": [{"atom": "O", "its_metals_(and_how_many_O_each_has)": "Ga at 2.08 Å (6 O), In at 2.23 Å (5 O), Ga at 2.32 Å (4 O)", "Bader_charge_e": -0.92}, {"atom": "N", "its_metals_(and_how_many_O_each_has)": "Ga at 1.86 Å (4 O), Zn at 2.08 Å (3 O), In at 2.17 Å (4 O)", "Bader_charge_e": -0.9}], "from_the_chosen_site_Å": 1.79, "film's_change": {"furthest_move": "Zn by 0.84 Å", "move_over_0.5_Å": "1 Zn", "bonds_made": "1 In–O and 1 Zn–O"}, "atoms_within_3.5_Å_xyz": "O 0.73 0.06 0.25; N -0.73 -0.06 -0.25; Ga 0.01 -0.99 -1.69; In -1.80 -0.44 1.59; Zn -1.66 1.78 -0.55; Ga 1.54 -0.40 2.11; In 1.75 2.01 -0.03; O 0.03 2.73 -0.88; O 0.73 -2.64 -1.05; O -1.86 1.77 1.55; O -0.18 -0.20 3.00; O 1.16 -0.07 -2.81; O 1.68 1.63 2.08; Zn -0.29 1.90 2.76; O 1.18 -2.44 1.99; O -2.03 -2.51 1.34", "its_own_atoms'_wavenumbers_cm⁻¹": [769, 720, 495, 380, 305, 237], "highest_filled_Kohn–Sham_level,_where_it's_over_the_valence_edge_and_lies_at_the_defect,_from_the_conduction_edge_eV": {"r²SCAN": -1.22, "HSE06": -2.25, "DD-PBE0": -3.22, "HISS": -3.13, "HSE06, relaxed": -2.19}, "formation_energy_eV": {"r²SCAN": 5.42, "HSE06": 5.57, "DD-PBE0": 6.02, "HISS": 6.12, "HSE06, relaxed": 5.59}, "of_which_the_images'_correction_in_r²SCAN_eV": 0.1, "to_add_for_a_free_energy_eV": {"against": "1 bar of N₂ and 0.2 bar of O₂", "100 °C": -0.08}}, {"charge": "0", "starting_structures": "7, of which 1 shared their charge with a band, or had no bond to hold it", "its_anions": [{"atom": "N", "its_metals_(and_how_many_O_each_has)": "Ga at 1.92 Å (4 O), Zn at 2.01 Å (3 O), Zn at 2.02 Å (3 O), In at 2.25 Å (4 O)", "Bader_charge_e": -1.2, "spin": 0.65}], "atoms_with_at_least_0.1_of_the_hole's_spin": [{"atom": "N", "its_metals_(and_how_many_O_each_has)": "Ga at 1.92 Å (4 O), Zn at 2.01 Å (3 O), Zn at 2.02 Å (3 O), In at 2.25 Å (4 O)", "Bader_charge_e": -1.2, "spin": 0.65, "is_the_defect's_own_atom": true}, {"atom": "O", "its_metals_(and_how_many_O_each_has)": "Ga at 1.95 Å (6 O), Ga at 2.00 Å (4 O), In at 2.21 Å (5 O)", "Bader_charge_e": -1.27, "spin": 0.14, "from_the_first_Å": 2.57, "is_the_defect's_own_atom": false}], "from_the_chosen_site_Å": 0.04, "film's_change": {"furthest_move": "O by 0.13 Å"}, "atoms_within_3.5_Å_xyz": "N 0.00 0.00 0.00; Ga 1.65 -0.61 -0.76; Zn -0.20 2.00 0.00; Zn -1.19 -1.62 0.14; In -0.11 -0.10 2.25; O 2.39 0.18 0.93; O -0.43 -2.18 1.91; O 0.85 -1.65 -2.29; O -0.19 2.05 2.16; O -1.96 2.26 -0.73; O -2.88 -0.95 1.00; O 1.55 2.86 -0.30; O 2.26 -2.38 -0.25; O 2.75 0.26 -2.03", "formation_energy_eV": {"r²SCAN": 4.65, "HSE06": 4.77, "DD-PBE0": 4.79, "HISS": 4.89, "HSE06, relaxed": 4.77}}, {"charge": "−1", "starting_structures": "25", "it_is": "a nitride ion", "its_anions": [{"atom": "N", "its_metals_(and_how_many_O_each_has)": "Ga at 1.87 Å (4 O), Zn at 1.91 Å (3 O), Zn at 1.95 Å (3 O), In at 2.14 Å (4 O)", "Bader_charge_e": -1.52}], "from_the_chosen_site_Å": 0.02, "film's_change": {"furthest_move": "O by 0.17 Å"}, "atoms_within_3.5_Å_xyz": "N 0.00 0.00 0.00; Ga 1.66 -0.55 -0.67; Zn -1.22 -1.47 0.02; Zn -0.19 1.94 -0.09; In -0.04 -0.07 2.13; O 2.65 0.20 0.89; O -0.48 -2.18 1.83; O 0.88 -1.61 -2.33; O -0.15 2.13 2.13; O -1.93 2.39 -0.83; O -2.92 -0.89 0.96; O 2.24 -2.38 -0.23; O 1.59 2.85 -0.36; O 2.78 0.25 -2.01", "its_own_atoms'_wavenumbers_cm⁻¹": [679, 649, 477], "highest_filled_Kohn–Sham_level,_where_it's_over_the_valence_edge_and_lies_at_the_defect,_from_the_conduction_edge_eV": {"r²SCAN": -0.62, "HSE06": -1.51, "DD-PBE0": -2.44, "HISS": -2.24, "HSE06, relaxed": -1.58}, "formation_energy_eV": {"r²SCAN": 4.17, "HSE06": 3.93, "DD-PBE0": 3.55, "HISS": 3.75, "HSE06, relaxed": 3.9}, "of_which_the_images'_correction_in_r²SCAN_eV": 0.13, "to_add_for_a_free_energy_eV": {"against": "1 bar of N₂ and 0.2 bar of O₂", "100 °C": -0.05}}], "between_the_charges'_forms_in_r²SCAN_Å": {"+1 and 0": 1.8, "+1 and −1": 1.8, "0 and −1": 0.0}, "levels_from_the_conduction_edge_eV": {"(+1/−1)": {"r²SCAN": -0.62, "HSE06": -0.82, "DD-PBE0": -1.23, "HISS": -1.19, "HSE06, relaxed": -0.85}, "(+1/0)": {"r²SCAN": -0.77, "HSE06": -0.8, "DD-PBE0": -1.22, "HISS": -1.22, "HSE06, relaxed": -0.82}, "(0/−1)": {"r²SCAN": -0.48, "HSE06": -0.84, "DD-PBE0": -1.24, "HISS": -1.15, "HSE06, relaxed": -0.87}}, "those_levels_over_the_valence_edge_eV": {"(+1/−1)": {"r²SCAN": 0.89, "HSE06": 1.81, "DD-PBE0": 2.38, "HISS": 2.38, "HSE06, relaxed": 1.83}, "(+1/0)": {"r²SCAN": 0.75, "HSE06": 1.82, "DD-PBE0": 2.39, "HISS": 2.34, "HSE06, relaxed": 1.85}, "(0/−1)": {"r²SCAN": 1.04, "HSE06": 1.79, "DD-PBE0": 2.37, "HISS": 2.42, "HSE06, relaxed": 1.8}}, "correlation_energy_U,_the_second_electron's_level_less_the_first's_eV": {"r²SCAN": 0.29, "HSE06": -0.04, "DD-PBE0": -0.02, "HISS": 0.08, "HSE06, relaxed": -0.05}, "stablest_of_these_charges_at_the_conduction_edge,_before_any_hop": {"r²SCAN": "−1", "HSE06": "−1", "DD-PBE0": "−1", "HISS": "−1", "HSE06, relaxed": "−1"}, "those_methods_agree_on_it": true, "formation_energy_of_this_site's_bare_vacancy,_before_any_settling_elsewhere,_by_charge_eV": {"+2": {"r²SCAN": 2.87, "HSE06": 3.25, "DD-PBE0": 4.13, "HISS": 4.33}, "0": {"r²SCAN": 4.33, "HSE06": 4.21, "DD-PBE0": 4.31, "HISS": 4.76, "HSE06, relaxed": 4.2}}, "energy_of_filling_it_from_½N₂,_with_electrons_at_the_conduction_edge_eV": {"from charge 0 to −1": {"r²SCAN": -0.16, "HSE06": -0.28, "DD-PBE0": -0.76, "HISS": -1.01, "HSE06, relaxed": -0.3}, "from charge +2 to −1": {"r²SCAN": 1.3, "HSE06": 0.68, "DD-PBE0": -0.59, "HISS": -0.58}}, "note_on_the_runs": "A run of rough relaxations has up to four, with the time of all and the steps of the longest.", "run_times": ["rough r²SCAN relaxations of a search, in our DFT code, 26 runs (168 atoms): 67 to 796 s each on 4 vCPUs (AMD EPYC, Intel Xeon).", "relaxations with a learned potential, and not DFT, 2 runs (168 atoms): 6 s each on one shared H100.", "r²SCAN relaxation and single point, in our DFT code, 3 runs (168 atoms): 165 to 543 s each on 8 vCPUs (AMD EPYC, Intel Xeon).", "single points in HSE06, DD-PBE0, HISS, with the search for lower states, in our DFT code, 3 runs (168 atoms): 48 to 109 s each on one H100.", "HSE06 relaxation and single point, in our DFT code, 3 runs (168 atoms): 26 to 52 s each on one H100.", "r²SCAN force constants by finite differences, in our DFT code, 3 runs (168 atoms): 245 to 659 s each on 8 vCPUs (AMD EPYC, Intel Xeon).", "the molecule N₂ in each method, with its modes, in our DFT code (2 atoms): 132 s on 8 vCPUs (AMD EPYC).", "the molecule O₂ in each method, in our DFT code (2 atoms): 69 s on one H200.", "rough r²SCAN relaxations of a search, in our DFT code (168 atoms): 43 s on 8 vCPUs (AMD EPYC).", "r²SCAN relaxation and single point, in our DFT code (168 atoms): 14 s on one H100.", "single points in HSE06, DD-PBE0, HISS, with the search for lower states, in our DFT code (168 atoms): 38 s on one H200.", "HSE06 relaxation and single point, in our DFT code (168 atoms): 26 s on one H200.", "single points in r²SCAN, HSE06, DD-PBE0, HISS, with the search for lower states, in our DFT code (168 atoms): 129 s on one H100.", "single points in HSE06, with the search for lower states, in our DFT code (168 atoms): 36 s on one H200."]}